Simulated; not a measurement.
{"material": "amorphous SiO₂/largely crystalline HfO₂ with an oxide layer of 75% Lu and 25% Ba", "family": "dipole layers between amorphous silica and largely crystalline hafnia", "design": {"dopant": "Lu", "codopant": "Ba", "share": 25}, "added_cations_1e14_per_cm2": {"Ba": 1.81, "Lu": 5.44}, "method": "Learned potentials made this structure. NEP89 quenched the two films, and PET-MAD relaxed them, and then, with every mass set to 25 u, melted the middle of the stack at 5000 K, held it at 3200 K for 4.5 ps, cooled it to 1400 K in 9 ps and then to 100 K, and relaxed it. r²SCAN at 500 eV (PAW, Γ point, dipole correction) then relaxed it for up to 12 steps, towards 0.12 eV/Å. Atoms tagged 0 stayed where the potentials put them, and those tagged 2 moved as one body. The undoped stacks' and crystalline oxides' values were calculated beforehand in the DFT code, with the same PAW files. A threshold shift is the vacuum step of a blank, which is the same stack with a layer of HfO₂, less this stack's.", "check_against_measurements": "This method missed its check: for six elements, differences between mean shifts were 0.32 V off, where 0.25 was allowed and predicting no change gives 0.44. That supports a large change's direction, and not its size. The other quantities are unchecked. No measured shift was compared for Ba. No measured shift was compared for Lu.", "limits": "There is no silicon channel, gate metal or fixed charge, and the layer was put at the interface by hand. The potentials have no explicit long-range electrostatics. PET-MAD's energies favour large dipoles more than r²SCAN's do, so it probably exaggerates differences between layers. The slab's free faces can set its gap. The melt's height is fixed by an assumed volume for each oxide, which the added thickness mostly repeats.", "note": "This is one small glass. Its step scatters from glass to glass by 0.6 to 1.2 V, depending on the layer, so only the mean of many is a prediction. A state's shares are as the DFT code divides it among the atoms, and another division would give other shares.", "zero_of_the_shifts": "The blank only adds HfO₂ to HfO₂, which should shift nothing, yet its vacuum step lies 0.26 ± 0.05 V from that of the stack with no layer, for an unknown cause. So the zero of these shifts is unsure by about that much, and those from the blank were mostly more negative than the measured ones.", "threshold_shift_of_all_cells_V": {"mean": -0.548, "standard_error": 0.073, "cells": 128, "mean_from_the_stack_with_no_layer": -0.284}, "r2SCAN": {"vacuum_step_hafnia_less_silica_eV": 0.822, "slab_gap_eV": 3.515, "highest_filled_state_shares": {"O": 0.95, "Si": 0.0, "Hf": 0.05, "Lu": 0.0, "Ba": 0.0}, "lowest_empty_state_shares": {"O": 0.7, "Si": 0.27, "Hf": 0.0, "Lu": 0.01, "Ba": 0.03}, "threshold_shift_V": -2.728, "largest_force_left_eV_per_angstrom": 0.08, "dopants": {"Ba": {"effective_coordination_number": 6.08, "oxygen_bond_angstrom": 2.763, "share_of_its_oxygens_on_Si": 0.4, "share_of_its_oxygens_on_Hf": 0.6}, "Lu": {"effective_coordination_number": 5.01, "oxygen_bond_angstrom": 2.212, "share_of_its_oxygens_on_Si": 0.41, "share_of_its_oxygens_on_Hf": 0.7}}, "Si_O_Si_bridges": 43, "oxygens_on_one_Si": 10, "O_O_bonds": 0}, "structure_from_the_learned_potentials": {"cell_angstrom": [10.5, 10.5, 29.0], "elements": "O O O O O Si O Si O O O O Si O Si O Si O Si O O O O Si O Si Si Si O Si O O O Si O Si Si O Si Si O O Si O O Si O Si O O O O O O O Si Si O O O O Si O O O O O O Si O O Si O Hf O O O O Hf Hf O O Hf O O Hf O O Hf O Hf O O O O O Hf O Hf O O O O O O O Hf O O O Hf Hf Hf O O Hf O Hf Hf O O O Hf Hf Hf O O O O O O Hf Hf Hf O O Hf O O O O O O Hf O O O O Lu O Ba O Ba O Lu O Lu Lu O O Lu O Lu", "tags": "0001011101010110011000000001011011100000001011011100110001011111101111011222212112112211212122221211222212212112211212122211112221121112111112121111111111111111111", "positions_angstrom": [[1.98, 3.914, 7.893], [7.871, 2.614, 8.011], [5.545, 5.747, 6.515], [4.644, 7.595, 10.062], [4.013, 0.08, 5.935], [0.849, 1.067, 13.46], [5.802, 5.375, 10.314], [0.283, 5.313, 11.646], [9.98, 6.447, 5.133], [5.848, 3.613, 14.775], [4.756, 4.007, 8.282], [4.537, 9.747, 12.346], [0.583, 4.335, 8.622], [6.492, 9.34, 10.329], [2.914, 9.692, 12.198], [0.914, 9.46, 8.872], [7.845, 2.907, 6.396], [0.989, 1.072, 10.201], [1.979, 0.056, 9.472], [8.814, 4.104, 5.874], [8.344, 1.584, 5.56], [6.611, 7.559, 8.192], [1.002, 4.284, 5.479], [5.262, 9.753, 6.551], [1.362, 9.98, 6.358], [8.335, 0.04, 6.082], [10.143, 5.045, 5.973], [10.098, 0.668, 11.005], [5.351, 8.254, 5.927], [3.19, 4.729, 12.067], [9.932, 9.609, 11.363], [2.798, 0.661, 8.186], [10.279, 1.541, 12.356], [6.076, 9.303, 11.991], [2.227, 0.575, 12.73], [9.176, 7.733, 5.771], [5.084, 4.227, 6.713], [10.095, 8.07, 7.068], [2.203, 3.553, 6.305], [0.196, 9.522, 7.424], [6.27, 3.27, 6.145], [4.989, 9.603, 8.138], [2.899, 2.817, 14.477], [9.394, 0.018, 7.338], [8.862, 1.198, 10.094], [4.923, 3.997, 9.95], [2.123, 1.965, 6.0], [5.262, 6.586, 11.249], [6.927, 10.345, 12.842], [3.392, 4.356, 10.508], [6.756, 10.362, 6.422], [8.835, 9.25, 5.154], [2.163, 8.549, 13.046], [6.192, 7.632, 12.147], [10.26, 2.956, 8.795], [2.582, 0.539, 6.587], [6.294, 7.138, 6.644], [1.708, 5.22, 12.4], [7.734, 7.048, 5.964], [4.241, 5.965, 12.367], [8.2, 3.742, 10.393], [8.212, 3.89, 12.072], [7.721, 2.562, 12.825], [10.153, 6.777, 11.799], [2.819, 9.732, 10.554], [10.331, 5.324, 7.576], [5.408, 2.786, 10.884], [0.574, 5.152, 10.018], [8.76, 2.64, 9.361], [3.495, 3.458, 13.051], [3.7, 4.014, 5.896], [5.625, 8.546, 9.187], [5.657, 4.909, 20.033], [1.942, 7.407, 22.339], [5.439, 0.724, 23.867], [0.191, 1.037, 22.041], [5.438, 3.531, 23.805], [6.234, 0.428, 15.658], [8.942, 2.157, 22.334], [4.411, 0.129, 16.212], [10.266, 6.434, 17.511], [1.939, 0.724, 23.862], [3.648, 1.611, 19.442], [4.123, 1.811, 17.487], [5.443, 8.784, 23.813], [5.443, 7.408, 22.344], [0.78, 8.63, 18.789], [6.693, 3.33, 17.607], [3.692, 10.072, 23.439], [2.179, 7.075, 20.232], [0.193, 10.074, 23.437], [4.529, 9.407, 17.841], [3.691, 1.038, 22.047], [8.942, 5.971, 23.864], [5.437, 5.97, 23.867], [7.196, 8.816, 21.862], [0.167, 0.555, 16.638], [0.191, 6.29, 22.045], [9.084, 7.493, 16.192], [4.493, 7.135, 19.075], [1.94, 5.97, 23.86], [3.691, 6.291, 22.044], [1.938, 3.531, 23.8], [7.191, 6.292, 22.052], [0.104, 1.2, 18.47], [3.685, 3.56, 21.85], [0.189, 4.82, 23.429], [3.964, 1.615, 14.684], [0.191, 8.811, 21.859], [3.573, 4.414, 18.189], [0.091, 3.073, 19.399], [3.687, 4.821, 23.431], [5.44, 2.156, 22.338], [8.826, 2.229, 20.253], [2.71, 7.218, 17.147], [7.193, 10.074, 23.443], [5.515, 2.097, 20.151], [1.94, 2.156, 22.331], [3.784, 5.459, 19.856], [1.945, 8.782, 23.808], [8.94, 3.532, 23.803], [0.186, 3.562, 21.846], [8.711, 3.632, 16.806], [5.15, 7.568, 17.053], [0.178, 6.818, 19.439], [0.381, 7.389, 15.058], [7.189, 3.565, 21.852], [7.192, 1.042, 22.053], [8.943, 8.783, 23.816], [8.78, 4.189, 18.785], [9.051, 1.741, 15.971], [7.19, 4.821, 23.436], [7.027, 3.51, 19.707], [2.796, 8.574, 18.9], [9.014, 7.382, 20.24], [8.946, 0.725, 23.864], [4.904, 3.699, 16.619], [1.966, 2.433, 20.145], [7.11, 7.642, 16.774], [4.419, 8.628, 15.418], [9.386, 9.544, 16.703], [3.7, 8.814, 21.857], [1.349, 2.295, 14.403], [8.943, 7.41, 22.344], [2.092, 10.252, 16.302], [2.945, 3.92, 15.648], [2.917, 10.379, 19.636], [8.418, 5.27, 15.68], [10.319, 8.353, 13.232], [5.191, 5.682, 16.252], [9.068, 9.974, 19.766], [7.349, 5.14, 12.596], [9.05, 7.699, 9.813], [9.82, 4.206, 12.274], [6.666, 5.551, 14.539], [0.074, 10.444, 14.344], [1.653, 5.102, 17.152], [2.262, 8.334, 15.373], [0.21, 3.491, 17.245], [8.501, 8.346, 14.382], [8.05, 10.478, 14.822], [1.132, 4.924, 19.293], [5.705, 2.158, 13.026]]}, "structure_after_r2SCAN": {"cell_angstrom": [10.5, 10.5, 29.0], "elements": "O O O O O Si O Si O O O O Si O Si O Si O Si O O O O Si O Si Si Si O Si O O O Si O Si Si O Si Si O O Si O O Si O Si O O O O O O O Si Si O O O O Si O O O O O O Si O O Si O Hf O O O O Hf Hf O O Hf O O Hf O O Hf O Hf O O O O O Hf O Hf O O O O O O O Hf O O O Hf Hf Hf O O Hf O Hf Hf O O O Hf Hf Hf O O O O O O Hf Hf Hf O O Hf O O O O O O Hf O O O O Lu O Ba O Ba O Lu O Lu Lu O O Lu O Lu", "tags": "0001011101010110011000000001011011100000001011011100110001011111101111011222212112112211212122221211222212212112211212122211112221121112111112121111111111111111111", "positions_angstrom": [[1.98, 3.914, 7.893], [7.871, 2.614, 8.011], [5.545, 5.747, 6.515], [4.721, 7.673, 10.094], [4.013, 0.08, 5.935], [1.163, 1.17, 13.334], [5.921, 5.463, 10.242], [0.497, 5.373, 11.591], [9.98, 6.447, 5.133], [6.222, 3.729, 14.567], [4.756, 4.007, 8.282], [4.853, 10.024, 12.142], [0.583, 4.335, 8.622], [6.672, 9.374, 10.188], [3.233, 9.866, 12.04], [0.914, 9.46, 8.872], [7.845, 2.907, 6.396], [1.026, 1.111, 10.156], [1.988, 0.062, 9.452], [8.814, 4.104, 5.874], [8.344, 1.584, 5.56], [6.611, 7.559, 8.192], [1.002, 4.284, 5.479], [5.262, 9.753, 6.551], [1.362, 9.98, 6.358], [8.335, 0.04, 6.082], [10.143, 5.045, 5.973], [10.157, 0.736, 11.0], [5.351, 8.254, 5.927], [3.38, 4.819, 12.036], [10.046, 9.669, 11.311], [2.798, 0.661, 8.186], [10.442, 1.579, 12.36], [6.347, 9.402, 11.86], [2.495, 0.74, 12.504], [9.176, 7.733, 5.771], [5.084, 4.227, 6.713], [10.095, 8.07, 7.068], [2.203, 3.553, 6.305], [0.196, 9.522, 7.424], [6.27, 3.27, 6.145], [4.989, 9.603, 8.138], [3.221, 2.876, 14.373], [9.394, 0.018, 7.338], [8.879, 1.274, 10.15], [5.049, 4.057, 9.925], [2.123, 1.965, 6.0], [5.419, 6.659, 11.222], [7.33, 10.353, 12.64], [3.539, 4.443, 10.482], [6.756, 10.362, 6.422], [8.835, 9.25, 5.154], [2.592, 8.683, 12.9], [6.374, 7.735, 12.056], [10.26, 2.956, 8.795], [2.582, 0.539, 6.587], [6.294, 7.138, 6.644], [1.9, 5.308, 12.382], [7.734, 7.048, 5.964], [4.423, 6.047, 12.346], [8.318, 3.895, 10.304], [8.412, 4.029, 11.974], [7.972, 2.684, 12.698], [10.4, 6.849, 11.692], [2.96, 9.774, 10.435], [10.331, 5.324, 7.576], [5.604, 2.859, 10.819], [0.738, 5.161, 9.979], [8.766, 2.679, 9.357], [3.724, 3.532, 12.949], [3.7, 4.014, 5.896], [5.681, 8.578, 9.164], [6.322, 5.109, 19.753], [2.609, 7.603, 22.035], [6.107, 0.92, 23.562], [0.859, 1.234, 21.736], [6.106, 3.728, 23.5], [6.64, 0.691, 15.18], [9.61, 2.353, 22.03], [4.896, 0.221, 15.938], [10.854, 6.61, 17.282], [2.607, 0.921, 23.558], [4.28, 1.847, 19.19], [4.728, 1.893, 17.221], [6.11, 8.981, 23.509], [6.11, 7.604, 22.039], [1.439, 8.841, 18.514], [7.287, 3.462, 17.32], [4.36, 10.269, 23.134], [2.827, 7.243, 19.949], [0.861, 10.271, 23.132], [5.16, 9.519, 17.543], [4.358, 1.235, 21.742], [9.609, 6.168, 23.56], [6.104, 6.167, 23.562], [7.863, 9.012, 21.557], [0.674, 0.537, 16.45], [0.859, 6.487, 21.74], [9.627, 7.533, 15.952], [5.128, 7.277, 18.793], [2.607, 6.167, 23.556], [4.358, 6.488, 21.74], [2.605, 3.728, 23.495], [7.858, 6.488, 21.747], [0.694, 1.345, 18.196], [4.352, 3.757, 21.545], [0.856, 5.017, 23.125], [4.254, 1.645, 14.472], [0.858, 9.008, 21.554], [4.162, 4.454, 18.042], [0.703, 3.234, 19.119], [4.355, 5.017, 23.126], [6.108, 2.353, 22.033], [9.457, 2.412, 19.954], [3.308, 7.329, 16.917], [7.86, 10.27, 23.138], [6.168, 2.291, 19.855], [2.608, 2.352, 22.026], [4.446, 5.604, 19.636], [2.612, 8.979, 23.504], [9.607, 3.729, 23.499], [0.854, 3.758, 21.542], [9.311, 3.701, 16.535], [5.631, 7.645, 16.766], [0.824, 7.023, 19.183], [0.89, 7.428, 14.826], [7.857, 3.762, 21.547], [7.859, 1.238, 21.749], [9.61, 8.98, 23.512], [9.38, 4.358, 18.472], [9.59, 1.759, 15.768], [7.857, 5.018, 23.131], [7.675, 3.697, 19.422], [3.446, 8.764, 18.675], [9.643, 7.575, 19.935], [9.614, 0.922, 23.56], [5.444, 3.762, 16.436], [2.57, 2.604, 19.86], [7.56, 7.543, 16.26], [4.907, 8.743, 15.124], [9.844, 9.552, 16.554], [4.367, 9.011, 21.552], [1.662, 2.374, 14.304], [9.61, 7.607, 22.04], [2.634, 10.335, 16.076], [3.395, 3.95, 15.538], [3.615, 10.589, 19.329], [9.006, 5.324, 15.417], [10.79, 8.431, 13.048], [5.577, 5.753, 16.032], [9.631, 10.154, 19.541], [7.623, 5.342, 12.449], [9.005, 7.705, 9.901], [10.027, 4.265, 12.192], [7.148, 5.728, 14.484], [0.546, 10.454, 14.208], [2.242, 5.254, 16.955], [2.756, 8.421, 15.169], [0.793, 3.653, 16.977], [9.003, 8.45, 14.162], [8.524, 10.558, 14.586], [1.699, 5.098, 19.043], [6.0, 2.168, 12.99]]}, "run_times": ["melt and quench of 2 cells with the learned potential PET-MAD, 64 runs (163 atoms): 1,997 to 6,034 s each on 4 vCPUs (AMD EPYC, Intel Xeon).", "r²SCAN relaxation, 128 runs (163 atoms): 150 to 2,032 s each on 16 vCPUs (AMD EPYC, Intel Xeon).", "HSE06 single point, 4 runs (163 atoms): 460 to 1,134 s each on 16 vCPUs (AMD EPYC, Intel Xeon)."]}